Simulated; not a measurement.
{"formula": "LuYN2", "space_group": "R-3m", "property": "Bader charges", "method": {"name": "r²SCAN, with Bader's analysis of the density", "program": "our DFT code", "known_error": "In our tests on over 100 crystals, our DFT code's and VASP's mean charges of an element differed by 0.01 e in the median, and by about 0.3 e at most, in perchlorates, where our DFT code's match a calculation with all the electrons."}, "notes": ["A Bader charge is not an oxidation state: in a salt it's usually smaller, and in an alloy it also counts how the atoms share the space.", "Our own script averages the atoms' charges, and gives any maximum of the density on a bond between two like atoms of a non-metal or metalloid to those atoms."], "caution": "The crystal's structure or ground state is in some doubt; see the notes after the results.", "structure": {"cell": {"a": 3.405, "c": 16.688}, "sites": [["Lu", "3a", 0, 0, 0], ["Y", "3b", 0, 0, 0.5], ["N", "6c", 0, 0, 0.2521]], "relaxed_in": "r²SCAN", "starting_structure": "a calculated one from the Alexandria database"}, "values": {"mean_charges_e": {"Lu": 1.95, "Y": 1.96, "N": -1.95}, "mean_basin_volumes_Å3": {"Lu": 12.3, "Y": 12.7, "N": 15.4}}, "ground_state": {"method": "r²SCAN", "program": "our DFT code", "energy_above_hull_meV_per_atom": 8, "magnetic_order": "none"}, "notes_on_the_results": {"notes": ["The remaining notes are on the crystal's structure and ground state.", "In r²SCAN, a gap as narrow as this crystal's is often half the real one, or less."]}, "run_times": {"this_property": ["Our DFT code, r²SCAN single point with Bader charges (4 atoms, 864 k-points): 10 s on 4 vCPUs (Intel Xeon)."]}}